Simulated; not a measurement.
{"formula": "CrRh3", "space_group": "Pm-3m", "property": "optical response and colour of a metal", "method": {"name": "r²SCAN", "program": "dft", "known_error": "In our tests on 21 metals, its reflectance near 633 nm missed the measured one by 4 percentage points in the median, but by 19 to 28 in copper, TiN and AuAl₂, and in an earlier test by 38 in VN."}, "notes": ["The spectrum is that of independent particles, without local fields or spin–orbit coupling. The free electrons' damping isn't calculated, but taken as 0.1 eV. The transitions between bands are smeared by 0.1 eV, and their lifetimes, which would smooth peaks and dips, are left out.", "A reflectance is a flat surface's at normal incidence, and the colour is that of its mirror reflection in daylight. They and ε are means over polarisations. The film is free-standing and has that mean ε, and the sunlight is AM1.5G. The sphere is far smaller than the wavelength, and a value for a range is a mean over photon energy.", "These are the figures of the magnetic order that is given, and can change much with that order. The plasma energy and colour can be far off if the moments are false.", "The lowest plasmon is taken as the first energy at which ε₁ rises through zero with an ε₂ under 2, or under 5 if that zero is sharp. The strongest peak of energy loss can lie far higher. Over 8 eV ε₁ often grazes zero, so the plasmon can be many eV wide, and another zero could have counted. Its energy hasn't been tested against measurement.", "The remaining notes are on the crystal's structure and ground state.", "r²SCAN can give a metal moments that are too large, or that the real one lacks, and can choose the wrong order."], "structure": {"cell": {"a": 3.784}, "sites": [["Cr", "1a", 0, 0, 0], ["Rh", "3c", 0, 0.5, 0.5]], "relaxed_in": "r²SCAN", "starting_structure": "a calculated one from the Materials Project"}, "values": {"unscreened_plasma_energy_of_free_electrons_eV": 6.7, "lowest_plasmon_eV": 9.48, "interband_onset_eV": null, "reflectance_percent": {"450 nm": 68, "550 nm": 72, "633 nm": 77, "650 nm": 77}, "permittivity_at_633_nm": {"ε1": -24, "ε2": 27}, "interband_ε2": {"0.5 eV": 186, "0.75 eV": 95, "1 eV": 65, "1.25 eV": 51, "1.5 eV": 42, "2 eV": 25, "3 eV": 16, "5 eV": 5.9}, "plasmonic_quality_−ε1/ε2_at_633_nm": 0.9, "colour_CIELAB": {"L*": 89, "a*": 1, "b*": 4, "C*": 4}, "sunlight_absorbed_by_an_opaque_piece_percent": 22, "daylight_through_a_10_nm_film_percent": 15, "absorption_of_a_small_sphere_in_water_um2_per_um3": {"400 to 700 nm": 10, "700 to 1350 nm": 2.0}, "mean_interband_ε2_from_800_to_2500_nm": 78}, "ground_state": {"method": "r²SCAN", "program": "dft", "energy_above_hull_meV_per_atom": 0, "magnetic_order": "antiferromagnetic"}, "notes_on_the_results": {"notes": ["With the transitions between bands, the lowest plasmon lies at 9.48 eV, where the mean ε₁ rises through zero and ε₂, with the free electrons' part, is 1.4.", "The mean ε₂ of the transitions between bands is already over 1 at 0.3 eV, the lowest energy that is looked at, so no onset is given. A clear window, in which it stays under 1 just above the plasmon, is looked for only where the plasmon lies under 5 eV.", "The absorption of a small sphere of it in water has no strong, clear peak between 0.5 and 5 eV, but rises to 68 μm² per μm³ by 5 eV. The sphere's plasmon needs ε₁ near −3.5 and a small ε₂.", "The remaining notes are on the crystal's structure and ground state.", "An estimate puts this formula's other structure higher. It rests on a stored DFT result in the DFT code's r²SCAN."]}, "run_times": {"this_property": ["r²SCAN single point with independent-particle optics (8 atoms, 9×9×9 k-mesh, 75 empty bands, spin-polarised): 3.7 min on 4 vCPUs (AMD EPYC)."]}}